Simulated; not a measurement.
{"formula": "FeCo2Pt8", "space_group": "C2/m", "property": "electric field gradients and quadrupole couplings", "method": {"name": "r²SCAN", "program": "dft", "known_error": "These runs use the DFT code's usual PAW data, as the ground state did."}, "notes": ["The gradients are for atoms at rest. Vzz is the tensor's principal value of largest size. A coupling is the size of eQVzz/h, for the isotope's tabulated quadrupole moment Q (Stone, IAEA, INDC(NDS)-0833, 2021). A site's number counts its element's sites in the structure's order.", "Spin–orbit coupling is left out, which can move the gradients at and beside Pt. In our tests it moved some heavy elements' by next to nothing, and Bi's in Bi₂Se₃ by over half.", "The gradients are those of the magnetic state, whose order, uneven filling of the orbitals or slight distortion can give a site a gradient or an asymmetry that the structure's symmetry forbids. Where it makes a site's atoms differ, the largest is given. An NQR line leaves out the hyperfine field of that order, which would split it.", "The remaining notes are on the crystal's structure and ground state.", "r²SCAN puts the magnetic metals Cr, Fe and Co too low in energy beside many of their compounds, so one that has been made can seem unstable, most of all where that element is among its competing phases.", "r²SCAN can give a metal moments that are too large, or that the real one lacks, and can choose the wrong order."], "caution": "Some of these results are doubtful; see the notes after them.", "values": {"sites": {"Fe": {"Vzz_1e21_V_per_m2": -1.15, "asymmetry": 0.4}, "Co": {"Vzz_1e21_V_per_m2": -4.5, "asymmetry": 0.28, "isotope": "59Co", "quadrupole_coupling_size_MHz": 45.7, "highest_NQR_line_MHz": 9.72}, "Pt1": {"Vzz_1e21_V_per_m2": 5.02, "asymmetry": 0.34, "Vzz_axis": "at 26° to its shortest bond (to Co)"}, "Pt2": {"Vzz_1e21_V_per_m2": -3.53, "asymmetry": 0.73, "Vzz_axis": "at 38° to its shortest bond (to Fe)"}, "Pt3": {"Vzz_1e21_V_per_m2": -6.14, "asymmetry": 0.42, "Vzz_axis": "at 45° to its shortest bond (to Co)"}, "Pt4": {"Vzz_1e21_V_per_m2": 2.59, "asymmetry": 0.79, "Vzz_axis": "along c"}}}, "structure": {"cell": {"a": 13.941, "b": 3.883, "c": 6.082, "beta": 105.09}, "sites": [["Fe", "2a", 0, 0, 0], ["Co", "4i", 0.2737, 0, 0.3682], ["Pt", "4i", 0.0971, 0, 0.452], ["Pt", "4i", 0.181, 0, 0.9165], ["Pt", "4i", 0.3601, 0, 0.8094], ["Pt", "4i", 0.4533, 0, 0.2697]], "relaxed_in": "r²SCAN", "starting_structure": "a calculated one from the Alexandria database"}, "ground_state": {"method": "r²SCAN", "program": "dft", "energy_above_hull_meV_per_atom": 34, "magnetic_order": "ferromagnetic"}, "notes_on_the_results": {"notes": ["By Löwdin's projections in the DFT code, Pt1's d orbitals hold 9.02 electrons, and dxy + dx²−y² − (dxz + dyz)/2 − dz² is −0.04, with z along the axis of Vzz; Pt2's d orbitals hold 8.99 electrons, and dxy + dx²−y² − (dxz + dyz)/2 − dz² is −0.01, with z along the axis of Vzz; Pt3's d orbitals hold 9.00 electrons, and dxy + dx²−y² − (dxz + dyz)/2 − dz² is +0.05, with z along the axis of Vzz. These counts move charge from anions to cations, so they compare only between sites with like neighbours, and to about 0.03 electron. A positive imbalance makes Vzz more positive, but uneven p orbitals, which aren't counted, often outweigh it.", "The gradient at Pt1, Pt2, Pt3 and Pt4 is what is left of large parts that cancel.", "At Fe and Co, a coarser mesh of k-points may change the gradient by up to a quarter, or by 0.04 × 10²¹ V/m² where it is small.", "We haven't compared a gradient at Pt1, Pt2, Pt3 and Pt4 with measurement, so the known error doesn't cover it."]}, "run_times": {"this_property": ["r²SCAN single point with electric field gradients (11 atoms, 1,280 k-points, spin-polarised): 2.9 min on 16 vCPUs (Intel Xeon).", "r²SCAN single point with electric field gradients on a coarser k-mesh as a check (11 atoms, 600 k-points, spin-polarised): 92 s on 16 vCPUs (Intel Xeon).", "r²SCAN single point (11 atoms, 600 k-points, spin-polarised): 86 s on 16 vCPUs (AMD EPYC).", "Together these used 93 vCPU-minutes."]}}